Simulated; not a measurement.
{"formula": "Y5Co2In2", "space_group": "P-1", "property": "magnetic ground state among collinear orders", "method": {"name": "r²SCAN", "program": "dft", "known_error": "On metals of V to Ni other than oxides and halides in our tests, it told rightly whether a magnet has a net moment or is an antiferromagnet in 82 of 96, made strong magnets' net moments 14% too large on average, and gave moments to 13 of 22 that have no magnetic order. Its competing phases and elements may have used any of our builds. Put on one zero, their energies agreed within 0.13 meV per atom in nine of ten, but about one magnetic run in fifty ended in another state."}, "notes": ["The moments are spins alone, and a site's is that within a sphere whose radius is about 0.4 of its atom's shortest bond.", "A label such as Y5 counts that element's sites, in the structure's order.", "r²SCAN puts the magnetic metals Cr, Fe and Co too low in energy beside many of their compounds, so one that has been made can seem unstable, most of all where that element is among its competing phases.", "Plain r²SCAN's moments in the antiferromagnetic metals that we tested were about right where the measured ones are large, but 1 to 2 μB too high where those are about 2 μB or less. Plain r²SCAN also gives moments, small or large, to many metals that have no magnetic order."], "caution": "Some of these results are doubtful; see the notes after them.", "values": {"magnetic_order": "antiferromagnetic", "kind_of_order_is_decided_in_this_method": true, "net_moment_μB_per_formula_unit": 0.0, "site_moments_μB": {"Y5": [0.15, -0.15], "Y3": [0.04, -0.04], "Y6": [0.18, -0.18], "Y4": [0.04, -0.04], "Co2": [1.36, -1.36], "Co1": [1.29, -1.29]}, "list_of_orders_from_another_structure_or_filling": [{"order": "the ground state's order (spins opposed in none of the Co–Co pairs at 2.19 Å, half at 4.22 Å and half at 8.63 Å)", "energy_meV_per_magnetic_atom": -43}, {"order": "parallel spins on Co", "energy_meV_per_magnetic_atom": 0}, {"order": "spins opposed in none of the Co–Co pairs at 2.19 Å, all at 4.22 Å and none at 8.63 Å", "energy_meV_per_magnetic_atom": 0.4}, {"order": "spins opposed in none of the Co–Co pairs at 2.19 Å, all at 4.22 Å and all at 8.63 Å", "energy_meV_per_magnetic_atom": 2.3}, {"order": "spins opposed in all of the Co–Co pairs at 2.19 Å, all at 4.22 Å and none at 8.63 Å (0.7 μB on Co)", "energy_meV_per_magnetic_atom": 54}]}, "structure": {"cell": {"a": 7.359, "b": 7.491, "c": 8.687, "alpha": 109.73, "beta": 90.16, "gamma": 90.44}, "sites": [["Y", "1a", 0, 0, 0], ["Y", "1e", 0.5, 0.5, 0], ["Y", "2i", 0.1732, 0.2355, 0.7777], ["Y", "2i", 0.1755, 0.4255, 0.2622], ["Y", "2i", 0.3248, 0.7352, 0.7759], ["Y", "2i", 0.3264, 0.9222, 0.262], ["Co", "2i", 0.1069, 0.6073, 0.0037], ["Co", "2i", 0.3943, 0.1072, 0.0019], ["In", "2i", 0.033, 0.8224, 0.5493], ["In", "2i", 0.4603, 0.3226, 0.5478]], "relaxed_in": "r²SCAN", "starting_structure": "a calculated one from the Alexandria database"}, "ground_state": {"method": "r²SCAN", "program": "dft", "energy_above_hull_meV_per_atom": 124}, "notes_on_the_results": {"notes": ["By their coarse meshes of k-points, the list's energies can be several meV off.", "The runs in the list of orders had another structure, spin state or filling of the orbitals than the ground state, so their energies don't measure the coupling of its spins.", "The crystal's relaxation began in space group Cmce with 18 atoms in the primitive cell, and didn't keep that symmetry.", "Spins are parallel out to 4.24 Å, and opposed in half of the Co1–Co2 pairs at 4.29 Å and in all at 4.31 Å. The spins form alternating (1 1 −1) layers, 1.0 to 2.8 Å apart.", "This is the lowest state found from 12 collinear starts. The list's distances and energies, per Co, are from rougher runs with fewer k-points, on the structure to which parallel spins first relaxed. With the two compared states relaxed and with the full k-points, this state lies 46 meV per Co below the state whose large Co spins are parallel. The list leaves out further states, from +3.6 up.", "Parallel spins gain 93 meV per Co by a distortion that changes the crystal's symmetry, to which an opposed order led, and the comparison allows for that."]}}